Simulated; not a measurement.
{"formula": "Cs2NiSb2", "space_group": "Cmcm", "property": "relaxed structure and formation energy", "method": {"name": "r²SCAN+rVV10", "program": "dft"}, "notes": ["A learned potential took the relaxation's first steps, and DFT finished it. No distortion of lower symmetry was looked for, except any that an order of spins or orbitals brings, so the crystal may be unstable against one.", "The values with spin–orbit coupling rest on a further run, with no atom moved. All the others leave it out.", "The hull is built from a list of measured and predicted phases of these elements, in the same method. Most of those were relaxed by a learned potential and then loosely by DFT, which in a few left the potential's cell as it was.", "In our tests the cohesive energies of 22 transition metals missed by 0.4 eV per atom on average, and a compound carries its elements' errors in proportion.", "A label such as Cs1 counts that element's sites, in the structure's order.", "The formation energy is relative to bcc Cs, ferromagnetic fcc Ni and rhombohedral Sb.", "Our list of phases has no other structure of this formula, so none was compared.", "Without spin–orbit coupling, a narrow gap in r²SCAN+rVV10 of a compound of Sb, Te, Hg or Tl can be too wide as well as too narrow."], "caution": "Some of these results are doubtful; see the notes after them.", "values": {"formation_energy_eV_per_atom": -0.47, "energy_above_hull_meV_per_atom": 28, "cohesive_energy_eV_per_atom": 2.88, "band_gap_eV": 0.61, "gap_is_direct": false, "least_direct_gap_eV": 0.62, "density_g_per_cm3": 5.17, "volume_Å3_per_atom": 36.48, "magnetic_order": "none", "formation_energy_with_spin_orbit_eV_per_atom": -0.471, "band_gap_with_spin_orbit_eV": 0.61, "least_direct_gap_with_spin_orbit_eV": 0.63, "dimensions_of_bonding": 3, "is_polar": false, "nearest_neighbours_Å": {"Ni–Sb": 2.52, "Cs–Ni": 3.33, "Cs–Sb": 3.83}, "neighbours": {"Cs1": "2 Ni at 3.33 Å (59° apart), 6 Sb (2 at 3.89 and 4 at 3.91 Å) and 4 Cs (2 at 4.02 and 2 at 4.27 Å) [2 more Sb at 4.44 Å]", "Cs2": "8 Sb (2 at 3.83, 4 at 4.10 and 2 at 4.52 Å), 6 Cs (2 at 4.02, 2 at 4.27 and 2 at 4.65 Å) and 4 Ni at 4.47 Å", "Ni": "4 Sb at 2.52 Å, 2 Ni at 3.29 Å and 2 Cs at 3.33 Å", "Sb": "2 Ni at 2.52 Å (81° apart), 1 Sb at 2.79 Å and 8 Cs at 3.83 to 4.52 Å [2 more Sb at 4.21 Å]"}, "lowest_mixture_of_other_formulas": [{"formula": "CsSb", "space_group": "P2_1/c", "share_of_atoms": 0.8, "formation_energy_eV_per_atom": -0.623, "structure_is_from": "the Materials Project"}, {"formula": "Ni", "share_of_atoms": 0.2}], "energy_above_that_mixture_meV_per_atom": 28}, "structure": {"cell": {"a": 7.643, "b": 14.524, "c": 6.573}, "sites": [["Cs", "4c", 0, 0.1998, 0.25], ["Cs", "4c", 0, 0.613, 0.25], ["Ni", "4a", 0, 0, 0], ["Sb", "8g", 0.1823, 0.9094, 0.25]], "relaxed_in": "r²SCAN+rVV10", "before_relaxation": {"source": "a calculated one, made by putting other elements into a structure from the Materials Project or the Crystallography Open Database and relaxing it with the learned potential PET-OMat", "space_group": "Cmcm", "cell": {"a": 7.967, "b": 14.632, "c": 6.624}, "sites": [["Cs", "4c", 0, 0.2032, 0.25], ["Cs", "4c", 0, 0.6093, 0.25], ["Ni", "4a", 0, 0, 0], ["Sb", "8g", 0.1773, 0.9088, 0.25]]}}, "notes_on_the_results": {"notes": ["With a gap as narrow as this crystal's, r²SCAN+rVV10 can put the wrong valley lowest, as it does in Ge.", "The relaxed crystal is itself among the listed phases, one built by analogy with a form of Cs₂PtSb₂.", "No moments survive from a start with parallel spins.", "The band gap is indirect, from Γ to a point near k = (0.56, 0, 0.33). The least direct gap lies at a point near k = (0.56, 0, 0.33). Here k is in the reciprocal axes of the conventional cell."], "on_the_method": {"known_error": "On compounds with a large volume per atom in our tests, it missed measured formation enthalpies by 0.06 eV per atom and volumes by 1.7% on average. Its competing phases and elements may have used any of our builds. Put on one zero, their energies agreed within 0.13 meV per atom in nine of ten, but about one magnetic run in fifty ended in another state."}}, "run_times": {"relaxation_and_ground_state": ["r²SCAN+rVV10 single point, 3 runs (10 atoms): from 15 s (36 k-points) to 26 s (36 k-points, spin-polarised) on 4 vCPUs (Intel Xeon), summing to 65 s.", "r²SCAN+rVV10 relaxation, 2 runs (10 atoms): 6 s (48 k-points, 6 steps) and 14 s (120 k-points, 2 steps) on 16 vCPUs.", "r²SCAN+rVV10 single point with band energies, 3 runs (10 atoms, 72 k-points): from 11 s (bands at 54 k-points) to 16 s (bands at 85 k-points) on 16 vCPUs (Intel Xeon), summing to 40 s.", "r²SCAN+rVV10+SOC single point with band energies (10 atoms, 36 k-points, bands at 12 k-points): 8 s on 16 vCPUs (AMD EPYC).", "Together these used 22 vCPU-minutes."]}}